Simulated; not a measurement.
{"formula": "KGdFeO3", "space_group": "Cmcm", "property": "magnetic ground state among collinear orders", "method": {"name": "r²SCAN+U (U = 2.5 eV on Fe)", "program": "dft", "known_error": "On oxides and halides with a U in our tests, it told rightly whether a magnet has a net moment or is an antiferromagnet in 158 of 184, missed measured ordered moments by 0.3 μB on average, and gave an order to 10 of 11 that really have none. Its competing phases and elements may have used any of our builds. Put on one zero, their energies agreed within 0.13 meV per atom in nine of ten, but about one magnetic run in fifty ended in another state."}, "notes": ["The moments are spins alone, and a site's is that within a sphere whose radius is about 0.4 of its atom's shortest bond.", "A label such as O1 counts that element's sites, in the structure's order.", "In our tests on oxides, the gap in r²SCAN with a U missed measured ones by 0.5 eV on average, and was about as often too wide as too narrow."], "caution": "Some of these results are doubtful; see the notes after them.", "structure": {"cell": {"a": 3.612, "b": 12.443, "c": 9.215}, "sites": [["K", "4c", 0, 0.3032, 0.25], ["Gd", "4a", 0, 0, 0], ["Fe", "4c", 0, 0.5798, 0.25], ["O", "4c", 0, 0.9798, 0.25], ["O", "8f", 0, 0.3881, 0.5496]], "relaxed_in": "r²SCAN+U (U = 2.5 eV on Fe)", "starting_structure": "a calculated one from the Open Quantum Materials Database"}, "values": {"magnetic_order": "ferrimagnetic", "kind_of_order_is_decided_in_this_method": false, "net_moment_μB_per_formula_unit": 3.0, "magnetisation_T": 0.34, "site_moments_μB": {"Gd": 6.84, "Fe": -3.12, "O1": -0.14, "O2": -0.09}, "list_of_orders": [{"order": "spins opposed in none of the Fe–Fe pairs at 3.62 Å, none at 5.04 Å, all at 6.50 Å, all of the Gd–Gd pairs at 6.49 Å and all of the Fe–Gd pairs at 3.10 Å", "energy_meV_per_magnetic_atom": -38}, {"order": "the ground state's order (spins opposed in none of the Fe–Fe pairs at 3.62 Å, none at 5.04 Å, none at 6.50 Å, none of the Gd–Gd pairs at 6.49 Å and all of the Fe–Gd pairs at 3.10 Å)", "energy_meV_per_magnetic_atom": -38}, {"order": "spins opposed in all of the Fe–Fe pairs at 3.62 Å, none at 5.04 Å, half at 6.50 Å, half of the Gd–Gd pairs at 6.49 Å and half of the Fe–Gd pairs at 3.10 Å", "energy_meV_per_magnetic_atom": -21}, {"order": "parallel spins", "energy_meV_per_magnetic_atom": 0}]}, "ground_state": {"method": "r²SCAN+U", "program": "dft", "energy_above_hull_meV_per_atom": 166}, "notes_on_the_results": {"notes": ["By their coarse meshes of k-points, the list's energies can be several meV off.", "The lowest calculated mixture of competing phases rests on the fitted energy of Fe, with which that metal's compounds are usually off by 0.1 eV for each of its atoms, and seldom by over 0.3. Alloys and other metal-rich compounds of Fe are left out in r²SCAN+U, and one of them might lower the mixture.", "The magnetic order is undecided, since the lowest states are too close to rank with confidence. One of them has opposed spins and no net moment, and the values are for another. Spins are opposed in all of the Fe–Gd pairs at 3.09 Å and in none of the Fe–Fe pairs at 3.61 Å.", "No state is clearly lower than this one, of those found from 11 collinear starts. The list's distances and energies, per Gd or Fe atom, are from rougher runs with fewer k-points, on the structure relaxed from parallel spins. With the two compared states relaxed and with the full k-points, this state lies 39 meV per Gd or Fe atom below parallel spins. The gap depends on the order: in r²SCAN+U and on the same k-points, another state, with opposed spins and no net moment, has a gap that is 0.22 eV wider. The list leaves out further states, from −21 up.", "The electrons with a U may settle in several states, and this is the lowest that a search found in this cell."]}}